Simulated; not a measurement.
{"formula": "CsTlBr4", "space_group": "P2_12_12_1", "property": "relaxed structure and formation energy", "method": {"name": "r²SCAN+rVV10", "program": "dft", "known_error": "On compounds with a large volume per atom in our tests, it missed measured formation enthalpies by 0.06 eV per atom and volumes by 1.7% on average. Its competing phases and elements may have used one too. Put on one zero, their energies agreed within 0.13 meV per atom in nine of ten, but about one magnetic run in fifty ended in another state."}, "notes": ["A learned potential took the relaxation's first steps, and DFT finished it. No distortion of lower symmetry was looked for, except any that an order of spins or orbitals brings, so the crystal may be unstable against one.", "The values with spin–orbit coupling rest on a further run, with no atom moved. All the others leave it out.", "The hull is built from a list of measured and predicted phases of these elements, in the same method. Most of those were relaxed by a learned potential and then loosely by DFT, which in a few left the potential's cell as it was.", "Without spin–orbit coupling, which lowers free atoms of Tl, Pb, Bi and Po, the cohesive energy is too high.", "A label such as Br1 counts that element's sites, in the structure's order.", "The formation energy is relative to bcc Cs, hcp Tl and solid Br₂.", "The gap of a halide in r²SCAN+rVV10 is typically 25 to 35% too narrow, by our tests."], "structure": {"cell": {"a": 6.71, "b": 7.519, "c": 17.479}, "sites": [["Cs", "4a", 0.0909, 0.0413, 0.3674], ["Tl", "4a", 0.0826, 0.033, 0.6308], ["Br", "4a", 0.042, 0.0371, 0.1575], ["Br", "4a", 0.0815, 0.3022, 0.9574], ["Br", "4a", 0.0808, 0.6046, 0.7382], ["Br", "4a", 0.0891, 0.3263, 0.5507]], "relaxed_in": "r²SCAN+rVV10", "before_relaxation": {"source": "a calculated one from the Materials Project", "space_group": "P2_12_12_1", "cell": {"a": 6.843, "b": 7.707, "c": 17.94}, "sites": [["Cs", "4a", 0.0881, 0.0339, 0.3684], ["Tl", "4a", 0.0821, 0.0365, 0.6308], ["Br", "4a", 0.0498, 0.0303, 0.1586], ["Br", "4a", 0.0736, 0.3054, 0.9544], ["Br", "4a", 0.0803, 0.6002, 0.7415], ["Br", "4a", 0.0851, 0.3237, 0.5529]]}}, "values": {"formation_energy_eV_per_atom": -1.127, "energy_above_hull_meV_per_atom": 4, "cohesive_energy_eV_per_atom": 2.64, "band_gap_eV": 2.13, "gap_is_direct": true, "least_direct_gap_eV": 2.13, "density_g_per_cm3": 4.95, "volume_Å3_per_atom": 36.75, "magnetic_order": "none", "formation_energy_with_spin_orbit_eV_per_atom": -1.12, "band_gap_with_spin_orbit_eV": 2.06, "least_direct_gap_with_spin_orbit_eV": 2.06, "dimensions_of_bonding": 3, "is_polar": false, "nearest_neighbours_Å": {"Tl–Br": 2.57, "Cs–Br": 3.68}, "neighbours": {"Cs": "11 Br at 3.68 to 4.13 Å", "Tl": "4 Br at 2.57 to 2.62 Å [TlBr₄ tetrahedron, angles 104 to 119°]", "Br1": "1 Tl at 2.62 Å and 3 Cs (1 at 3.68, 1 at 3.86 and 1 at 3.92 Å)", "Br2": "1 Tl at 2.57 Å and 2 Cs at 3.73 and 3.74 Å", "Br3": "1 Tl at 2.59 Å and 3 Cs (1 at 3.93, 1 at 4.04 and 1 at 4.13 Å)", "Br4": "1 Tl at 2.61 Å and 3 Cs (1 at 3.77, 1 at 3.79 and 1 at 3.85 Å)"}, "lowest_mixture_of_other_formulas": [{"formula": "Cs3Tl2Br9", "space_group": "R-3c", "share_of_atoms": 0.778, "formation_energy_eV_per_atom": -1.289, "structure_is_by_analogy": true}, {"formula": "TlBr3", "space_group": "C2/m", "share_of_atoms": 0.222, "formation_energy_eV_per_atom": -0.577, "structure_is_by_analogy": true}], "energy_above_that_mixture_meV_per_atom": 4}, "notes_on_the_results": {"notes": ["Another structure of this formula, one built by analogy with a form of KTlBr₄, in space group Pnna, lies 24 meV per atom above the crystal.", "No moments survive from a start with parallel spins.", "The band gap is direct, at Γ. The valence bands are as high at the zone-boundary point k = (0, 0, 0.5), to within 0.01 eV. Here k is in the reciprocal axes of the conventional cell."]}, "run_times": {"relaxation_and_ground_state": ["The learned potential PET-MAD, first guess at the structure, which DFT may not use (24 atoms): 19 s on 4 vCPUs (Intel Xeon).", "r²SCAN+rVV10 single point (24 atoms, 12 k-points, spin-polarised): 17 s on 16 vCPUs (AMD EPYC).", "r²SCAN+rVV10 single point (24 atoms, 8 k-points): 23 s on 4 vCPUs (AMD EPYC).", "r²SCAN+rVV10 relaxation, 2 runs (24 atoms): 20 s (48 k-points, 2 steps) and 25 s (12 k-points, 6 steps) on 16 vCPUs (AMD EPYC).", "r²SCAN+rVV10 single point with band energies, 2 runs (24 atoms, 12 k-points): 19 s (bands at 14 k-points) and 44 s (bands at 33 k-points) on 16 vCPUs (AMD EPYC).", "r²SCAN+rVV10+SOC single point with band energies (24 atoms, 8 k-points, bands at 13 k-points): 48 s on 16 vCPUs (AMD EPYC).", "Together these used 49 vCPU-minutes."]}}